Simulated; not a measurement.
{"formula": "Cd2UO5", "space_group": "C2/c", "property": "Seebeck coefficient against doping and temperature", "of": {"carriers": "holes"}, "method": {"name": "Boltzmann equation at a constant relaxation time, on r²SCAN's bands with spin–orbit coupling", "program": "The DFT code and BoltzTraP2 26.3.1", "known_error": "In our only tests with gaps over 1 eV in r²SCAN, on three oxides and TiCoSb, whose gaps reach 2.2 eV, it fell short of all 14 measured coefficients, typically by a third."}, "notes": ["BoltzTraP2 interpolated the bands from 106 k-points that symmetry leaves distinct, and misses further points near the edges by about 1 meV.", "Each mass is that of one parabolic band with as many holes and the same conductivity or Seebeck coefficient.", "The values without an axis are for grains of all orientations side by side. In so low a symmetry the axes are the conductivity's principal ones, which are found anew at each doping and temperature.", "While one sign of carrier conducts, the coefficient depends on how the relaxation time changes with energy, and not on its length. The second set of values has scattering in proportion to the density of states, which in doped crystals missed measurements by more, nearly always falling short, and sometimes had the wrong sign.", "The highest power factor is sought among the dopings of 10¹⁷ to 10²¹ per cm³ that give the coefficient the carriers' own sign, and leave the Fermi level within 0.5 eV of the gap.", "Doping only moves the Fermi level in the static crystal's bands, which is crude at 10²¹ per cm³. Phonon drag and polarons are left out, and whether the crystal can be so doped or so heated isn't calculated.", "The remaining notes are on the crystal's structure and ground state.", "Where empty 5f levels set the gap, that in r²SCAN can be far narrower than a hybrid functional's, and we haven't tested it against measurement.", "With spin–orbit coupling a gap in r²SCAN is usually too narrow, so it needn't be nearer the real one than the gap without."], "values": {"net_doping_per_cm3": [1e+18, 1e+19, 1e+20, 1e+21], "seebeck_coefficient_microvolt_per_K": {"300 K": [691, 492, 295, 104], "600 K": [745, 547, 348, 149], "900 K": [781, 583, 384, 187]}, "seebeck_coefficient_with_scattering_by_density_of_states_microvolt_per_K": {"300 K": [648, 451, 256, 82], "600 K": [718, 520, 321, 124], "900 K": [755, 556, 358, 159]}, "seebeck_coefficient_by_axis_microvolt_per_K": {"best conducting": {"300 K": [700, 502, 305, 112], "600 K": [746, 548, 349, 146], "900 K": [770, 572, 373, 171]}, "second": {"300 K": [687, 489, 290, 90], "600 K": [738, 540, 342, 143], "900 K": [783, 585, 386, 192]}, "third": {"300 K": [644, 446, 250, 78], "600 K": [758, 560, 364, 193], "900 K": [844, 646, 449, 266]}}, "conductivity_over_relaxation_time_1e18_per_ohm_m_s": {"300 K": [0.0073, 0.073, 0.72, 6.1], "600 K": [0.005, 0.05, 0.49, 4.2], "900 K": [0.0035, 0.035, 0.34, 3.0]}, "conductivity_over_relaxation_time_by_axis_1e18_per_ohm_m_s": {"best conducting": {"300 K": [0.013, 0.13, 1.3, 12], "600 K": [0.0097, 0.097, 0.96, 8.4], "900 K": [0.0066, 0.066, 0.65, 5.7]}, "second": {"300 K": [0.0062, 0.062, 0.61, 5.0], "600 K": [0.004, 0.04, 0.39, 3.3], "900 K": [0.0028, 0.028, 0.27, 2.4]}, "third": {"300 K": [0.0023, 0.023, 0.21, 1.2], "600 K": [0.0013, 0.013, 0.13, 1.0], "900 K": [0.0011, 0.011, 0.11, 1.0]}}, "fermi_level_below_the_valence_band_top_eV": {"300 K": [-0.15, -0.09, -0.03, 0.05], "600 K": [-0.36, -0.24, -0.12, 0.02], "900 K": [-0.58, -0.4, -0.22, -0.03]}, "conductivity_mass_in_electron_masses": {"300 K": [3.8, 3.9, 3.9, 4.6], "600 K": [5.6, 5.6, 5.7, 6.7], "900 K": [8.1, 8.1, 8.2, 9.3]}, "seebeck_mass_in_electron_masses": {"300 K": [4.6, 4.6, 4.5, 3.8], "600 K": [3.5, 3.5, 3.5, 3.0], "900 K": [3.1, 3.1, 3.1, 2.9]}, "highest_power_factor_over_relaxation_time_1e10_W_per_m_K2_s": {"300 K": 8.7, "600 K": 10, "900 K": 11}, "doping_at_that_power_factor_per_cm3": {"300 K": 4e+20, "600 K": 6e+20, "900 K": 9e+20}, "seebeck_coefficient_at_that_power_factor_microvolt_per_K": {"300 K": 179, "600 K": 192, "900 K": 196}, "gap_of_these_bands_eV": 1.98}, "structure": {"cell": {"a": 11.642, "b": 5.368, "c": 8.045, "beta": 111.25}, "sites": [["Cd", "8f", 0.1503, 0.4813, 0.2776], ["U", "4a", 0, 0, 0], ["O", "4e", 0, 0.1943, 0.25], ["O", "8f", 0.0906, 0.2954, 0.9681], ["O", "8f", 0.1656, 0.1723, 0.6377]], "relaxed_in": "r²SCAN", "starting_structure": "a calculated one from the Materials Project"}, "ground_state": {"method": "r²SCAN", "program": "dft", "energy_above_hull_meV_per_atom": 22, "magnetic_order": "none"}, "notes_on_the_results": {"notes": ["The bands have a gap of 1.98 eV, against a gap of 2.26 eV without spin–orbit coupling. r²SCAN puts empty f bands too low and filled ones too high, so these results would be unreliable if the narrow f bands of U lay near a band edge, which this calculation doesn't tell.", "Within 0.3 eV of their top, the valence bands have maxima at the zone-boundary point k = (0.5, 0.5, 0) (2 valleys) and at a point near k = (0.99, 0.18, 0) (2 valleys, 0.24 eV lower). Here k is in the reciprocal axes of the conventional cell. Valleys with a barrier of under 15 meV between them count as one."]}, "run_times": {"this_property": ["r²SCAN+SOC single point with band energies, 2 runs (16 atoms, 45 k-points): 30 s (bands at 58 k-points) and 41 s (bands at 80 k-points) on 16 vCPUs (Intel Xeon).", "BoltzTraP2, band interpolation and Boltzmann transport (16 atoms, 15 bands, 106 irreducible k-points): 6 s on 4 vCPUs (AMD EPYC).", "BoltzTraP2, band interpolation and search for valleys (16 atoms, 15 bands, 106 irreducible k-points): 2 s on 4 vCPUs (AMD EPYC).", "Together these used 19 vCPU-minutes."]}}